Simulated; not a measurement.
{"formula": "La3Au3Bi4", "space_group": "I-43d", "property": "point defect", "of": {"defect": "interstitial Au"}, "method": {"name": "DD-RSH-CAM supercell at one k-point, with the atoms held where r²SCAN+rVV10 left them after a search in PBEsol, and corrected for its size", "program": "VASP 6.6.1, with our DFT code for the band gap and the permittivities, and pydefect 0.10.1 for the correction"}, "notes": ["Charges from +3 to −1 were calculated, in a supercell of 60 atoms whose images lie 10.3 Å apart. There, at one mean-value k-point, away from Γ, VASP relaxed nine defect structures with PBEsol, and then, with r²SCAN+rVV10, the best at each charge that the defect held. A relaxation stops, often at its first step in the second functional, once it is predicted to gain under 4 meV more in the first or 8 meV in the second, and that gain is counted. One that runs out of steps may have up to 50 meV left. The size correction (after Kumagai and Oba) uses a static permittivity of 34.", "Only its likeliest places were calculated, so a lower one may have been missed. Only the nearest neighbours are listed, so longer bonds may be left out.", "A shallow level's depth isn't the hybrid's own, since the model takes its mass and permittivity from the study in r²SCAN.", "The remaining notes are on the crystal's structure and ground state.", "The ground state's band edges weren't searched for again with spin–orbit coupling, so its gap with that may be too wide. The ground state's two gaps alone don't show whether spin–orbit coupling has inverted the bands.", "Without spin–orbit coupling, the gap in r²SCAN+rVV10 of a compound of Pb, Bi or Po can be far wider than the real one, as it is in PbTe and Bi₂Te₃.", "With spin–orbit coupling a gap in r²SCAN+rVV10 is usually too narrow, unless the bands are inverted, so it needn't be nearer the real one than the gap without."], "caution": "Some of these results are doubtful; see the notes after them.", "values": {"host_band_gap_eV": 0.57, "stable_charges": [1, 0], "transition_levels": [{"charges": "+1/0", "above_valence_band_eV": 0.57, "below_conduction_band_eV": 0.0, "kind": "shallow donor"}]}, "structure": {"cell": {"a": 10.334}, "sites": [["La", "12a", 0.375, 0, 0.25], ["Au", "12b", 0.875, 0, 0.25], ["Bi", "16c", 0.0874, 0.0874, 0.0874]], "relaxed_in": "r²SCAN+rVV10", "starting_structure": "a calculated one from the Materials Project"}, "ground_state": {"method": "r²SCAN+rVV10", "program": "our DFT code", "energy_above_hull_meV_per_atom": 0, "magnetic_order": "none"}, "notes_on_the_results": {"notes": ["VASP then ran DD-RSH-CAM on two of the defect's structures and on the perfect cell, with the atoms held. Those are the states that were stable in r²SCAN or might become so, with any other spin that lay lowest in PBEsol but that neither of the two could hold, and the hybrid hasn't tested any other charge. The valence-band top is the perfect cell's highest level, moved by r²SCAN's step from its k-point to the true top, and the gap of 0.6 eV is DD-RSH-CAM's by our DFT code. These values leave out spin–orbit coupling, which narrows the ground state's gap by 0.20 eV. DD-RSH-CAM's share of exact exchange falls from 100% at short range to 4% at long range, which is the inverse of the crystal's electronic permittivity, and is half way between at 0.4 Å. Where a band edge is made of d levels whose shell isn't full, DD-RSH-CAM's gap can be far too wide: by 1 to 3 eV in the monoxides from MnO to NiO (Liu et al., 2020, J. Phys.: Condens. Matter 32, 015502). In our tests it is 0.7 eV too wide in TiO₂, whose shell is empty, and in LiCoO₂, whose cobalt has no moment, it is 6.5 eV where HSE06 gives 4.2.", "As the Fermi level rises through the gap, the defect's charge goes from +1 to 0. (+1/0) is shallow: no deeper state of its electron was found, and a hydrogen-like model with a calculated band mass of 0.21 free-electron masses binds it by under 0.01 eV. No negative state was found to be stable in the gap.", "Counting from the valence-band top, the study from r²SCAN+rVV10's energies, in HSE06's gap of 0.8 eV, has (+1/0) shallow, under 0.01 eV from the conduction-band bottom by a hydrogen-like model.", "At a charge of +1, it has 2 Bi at 2.66 to 2.73 Å, 3 La at 2.99 Å and 3 Au at 3.03 to 3.06 Å.", "In DD-RSH-CAM some of the charge is in a band at a charge of 0, so that state is left out.", "Where Au has a partly filled d or f shell, its levels are less sure, since its structures and spins come from semilocal functionals, and a hybrid too can misplace such a shell. Much of the conduction-band bottom lies on La, whose 4f levels r²SCAN+rVV10 misplaces, so the defect's levels are less sure than usual.", "These further numbers aren't settled. A state at a charge of 0 isn't counted, since some of the charge is in a band. If it is counted, then by DD-RSH-CAM's own states, at +1 and 0, (+1/0) lies 0.30 eV inside the conduction band. The energy of so spread an electron depends on the cell. At its one k-point, the perfect crystal's lowest empty level lies 0.49 eV above the conduction-band bottom, and the electron gains up to 0.06 eV by exchange with itself."], "on_the_method": {"known_error": "This sort of defect wasn't checked systematically, but donors' levels deeper than 0.1 eV were 0.4 eV from measured ones on average, and anion vacancies' 0.2 eV."}}, "run_times": {"this_property": ["Our DFT code, r²SCAN DFPT permittivity and Born charges with their ground state (20 atoms, 5×5×5 k-mesh, further k-points of its own for the field's response): 3.4 min on 16 vCPUs (AMD EPYC).", "Our DFT code, RPA@r²SCAN dielectric matrix at one q-point with its ground state (20 atoms, 1 k-point, 2,302 empty bands, 100 eV screening cutoff): 92 s on 16 vCPUs (AMD EPYC).", "Our DFT code, DD-RSH-CAM single point (20 atoms, 3×3×3 k-mesh): 2.8 min on 16 vCPUs (AMD EPYC).", "Our DFT code, DD-RSH-CAM's screened stand-in single point with band energies (20 atoms, 3×3×3 k-mesh, bands at 3 k-points): 4.9 min on 16 vCPUs (AMD EPYC).", "Our DFT code, r²SCAN single point, 2 runs (20 atoms): 20 s (3×3×3 k-mesh) and 44 s (5×5×5 k-mesh) on 4 vCPUs (AMD EPYC).", "Our DFT code, r²SCAN single point with band energies, 2 runs (20 atoms, 4×4×4 k-mesh): 18 s (bands at 20 k-points) and 32 s (bands at 28 k-points) on 16 vCPUs (AMD EPYC).", "Our DFT code, r²SCAN single point with band energies (20 atoms, 4×4×4 k-mesh, bands at 12 k-points): 56 s on 4 vCPUs (AMD EPYC).", "Our DFT code, HSE06 single point with band energies (20 atoms, 3×3×3 k-mesh, bands at 3 k-points): 4.8 min on 16 vCPUs (AMD EPYC).", "Our DFT code, r²SCAN single point with band energies (20 atoms, 32 k-points, bands at 4 k-points): 32 s on 4 vCPUs (AMD EPYC).", "Our DFT code, r²SCAN DFPT Γ-point phonons, permittivity and Born charges with their ground state (20 atoms, 5×5×5 k-mesh, further k-points of its own for the field's response): 5.3 min on 16 vCPUs (AMD EPYC).", "pydefect, finite-size charge corrections, 10 runs: 2 to 3 s each on 4 vCPUs, summing to 24 s.", "Its runs, timed or not, include those on the perfect crystal, and the semilocal search for the defect's structures."]}}